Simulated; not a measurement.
{"material": "amorphous Si₅₀La₃₁Zr₁₉ oxynitride with 39% N", "nominal_atomic_percent": {"La": 12.19, "N": 23.67, "O": 37.02, "Si": 19.65, "Zr": 7.47}, "how_its_cells_were_made": "The learned potential PET-MAD-S 1.6 cooled 6 melts of about 100 atoms (starting temperature 3700 to 4200 K) at 81 to 93 K/ps, with its pressure corrected to DFT's, to 45% of their starting temperature, and then to 300 K in a few ps. VASP, in r²SCAN+rVV10 without spin, then relaxed each glass's atoms and volume at 0 K. Springs kept the hot anions from pairing. So fast a quench leaves more disorder than a real glass has, and the composition may really crystallise or unmix.", "cells": 6, "density": {"method": "The volume that VASP's r²SCAN+rVV10 gave after the learned potential's quench.", "known_error": "It was 4% from the measured density (root mean square) in 45 oxide glasses and dense films.", "g_per_cm3": 4.63}, "thermal_conductivity": {"method": "Calculated by the harmonic theory of Allen and Feldman, in r²SCAN+rVV10 without spin, by our plane-wave PAW DFT code. That relaxed each cell's atoms again at its volume, to 0.003 eV/Å, and found its force constants by perturbation theory, at 500 eV and Γ. They were interpolated to 4×4×4 wavevectors, with the long-ranged forces of the Born charges. A mode's diffusivity sums its couplings to the others by the heat flux, and we gave that sum's delta function a Gaussian's standard deviation of 1.2 to 1.3 meV, which is four spacings of the lower half of the modes. The modes have Bose–Einstein statistics, and the structure is frozen at every temperature. Anharmonicity, the long free paths of sound waves, any electrons' heat and a film's interfaces are left out.", "known_error": "It usually reads low, and it failed its check on films. For about 55 bulk oxide glasses at room temperature, it gave a median 0.8 of the measured value, and 0.65 to 1.1 for eight in ten. About a quarter of those were measured as diffusivities, which we multiplied by our own heat capacities. For 19 oxide and nitride films the median was 0.8 too, but that range was 0.5 to 1.6, and it predicted the changes between one laboratory's films no better than assuming none. In–Zn and In–Ga–Zn oxides read 0.45 to 0.75, and no oxide of Hf or Zr could be checked. Other temperatures are nearly unchecked, and the cold values can be much lower still, as Si₃N₄'s was at 100 K.", "numerical_tests": "In tests on three to fourteen oxide cells each, other k-points, a higher cutoff or HSE06 moved the value at 300 K by under 2%. Twice the atoms moved Al₂O₃'s by 2%, and SiO₂'s by −1 ± 8%. VASP's force constants, with our own sum, agreed within 3% in two cells.", "cautions": ["Some of these results are doubtful; see the notes after them."], "at_300_k_w_per_m_k": 0.687, "its_standard_error_over_the_cells": 0.009, "by_cell_at_300_k_w_per_m_k": {"1": 0.691, "2": 0.675, "3": 0.671, "4": 0.665, "5": 0.7, "6": 0.722}, "thermal_diffusivity_at_300_k_mm2_per_s": 0.335, "by_temperature_w_per_m_k": {"100 K": 0.343, "150 K": 0.473, "200 K": 0.568, "250 K": 0.636, "300 K": 0.687, "400 K": 0.754, "500 K": 0.794, "600 K": 0.819}, "notes_on_the_results": {"cautions": ["In cells 2 and 6, some interpolated modes away from Γ are imaginary, and are left out."]}}, "minimum_thermal_conductivity": {"method": "Cahill and Pohl's formula, for comparison, with the speeds of sound from Voigt's averages of VASP's r²SCAN+rVV10 elastic constants. For those a learned potential proposed how the ions follow a strain.", "known_error": "For about 75 oxides and nitrides, the value at 300 K was a median 1.0 times the measured one, and 0.7 to 1.6 for eight in ten. Such cells' Young's moduli average about a fifth under the measured ones, so the speeds are probably a tenth low.", "longitudinal_and_transverse_speeds_km_per_s": [5.45, 2.9], "at_300_k_w_per_m_k": 0.96, "at_high_temperature_w_per_m_k": 1.1}, "thermodynamics": {"method": "Our harmonic sums over the same r²SCAN+rVV10 modes of our DFT code, at constant volume.", "known_error": "They weren't checked against measurements. They leave out anharmonicity, expansion, the glass transition and the configurational entropy.", "heat_capacity_j_per_g_k": {"100 K": 0.178, "150 K": 0.268, "200 K": 0.34, "250 K": 0.397, "300 K": 0.443, "400 K": 0.508, "500 K": 0.548, "600 K": 0.574}, "vibrational_entropy_at_300_k_j_per_k_and_mole_of_atoms": 17.6, "zero_point_energy_mev_per_atom": 83.4}, "vibrations": {"method": "Our sums over the same harmonic r²SCAN+rVV10 modes and Allen–Feldman diffusivities of our DFT code, with the cells pooled. A participation ratio is 1 where all atoms share a mode's energy equally.", "known_error": "They weren't checked against measurements. In four cells of various glasses, VASP's wavenumbers agreed within about 5 cm⁻¹ (root mean square). So small a cell describes the lowest band poorly, and overstates a localised mode's participation ratio.", "columns": ["per cent of the modes", "their mean diffusivity in mm²/s", "per cent of the conductivity at 300 K", "their mean participation ratio at Γ", "per cent of the infrared intensity at Γ, by the Born charges of every cell"], "by_wavenumber_per_cm": {"0 to 100": [8.6, 0.551, 20.6, 0.15, 1.1], "100 to 200": [15.5, 0.392, 25.5, 0.31, 6.0], "200 to 300": [14.8, 0.322, 18.6, 0.41, 8.3], "300 to 400": [12.7, 0.306, 13.6, 0.38, 8.6], "400 to 500": [11.3, 0.278, 9.5, 0.37, 10.5], "500 to 600": [9.0, 0.277, 6.4, 0.32, 11.3], "600 to 700": [5.6, 0.179, 2.1, 0.22, 7.0], "700 to 800": [5.2, 0.121, 1.0, 0.15, 9.8], "800 to 900": [6.8, 0.145, 1.2, 0.15, 16.2], "900 to 1000": [6.3, 0.193, 1.2, 0.14, 13.4], "1000 to 1100": [3.3, 0.162, 0.4, 0.07, 5.9], "1100 to 1200": [0.9, 0.046, 0.0, 0.02, 1.9], "1300 to 1400": [0.1, 0.008, 0.0, 0.02, 0.2]}}, "dielectric_response": {"method": "Perturbation theory in r²SCAN+rVV10 by our DFT code, on a shifted 2×2×2 mesh, with the ions' part from the harmonic modes at Γ. One soft mode can dominate that part in a cell, so these are medians over every cell.", "known_error": "These weren't themselves checked against measurements. In 356 oxide cells both constants were a median 2% above those of a method in VASP, whose static constant erred by about 25% against measured oxides. That one was 1.6 to 1.8 times too high for five of nine films with much La or Zr, and only 0.4 to 0.6 of the four highest measured constants, those of Nb₂O₅, SrTa₂O₆, LaLuO₃ and a bismuth borate.", "electronic_dielectric_constant": 4.18, "static_dielectric_constant": 16.5, "mean_born_charges_e": {"La": 4.14, "N": -2.67, "O": -2.28, "Si": 3.23, "Zr": 4.52}}, "run_times": ["r²SCAN+rVV10 relaxation, perturbation theory with a field and Allen–Feldman sums in our DFT code, 6 runs (99 to 102 atoms): 459 to 559 s each on 16 vCPUs (AMD EPYC)."]}